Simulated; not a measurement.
{"formula": "Zr2TiRu5B2", "space_group": "P4/mbm", "property": "Bader charges", "method": {"name": "r²SCAN, with Bader's analysis of the density", "program": "our DFT code", "known_error": "In our tests on over 100 crystals, our DFT code's and VASP's mean charges of an element differed by 0.01 e in the median, and by about 0.3 e at most, in perchlorates, where our DFT code's match a calculation with all the electrons."}, "notes": ["Sites are numbered by element in the order of the structure's list, and are given only where an element's atoms differ by 0.05 e or more.", "A Bader charge is not an oxidation state: in a salt it's usually smaller, and in an alloy it also counts how the atoms share the space.", "Our own script averages the atoms' charges, and gives any maximum of the density on a bond between two like atoms of a non-metal or metalloid to those atoms.", "Electrons between the atoms, as in an electride, count as an atom's unless the density has a maximum there."], "structure": {"cell": {"a": 9.363, "c": 3.083}, "sites": [["Zr", "4g", 0.1752, 0.6752, 0], ["Ti", "2a", 0, 0, 0], ["Ru", "2c", 0, 0.5, 0.5], ["Ru", "8j", 0.0714, 0.2157, 0.5], ["B", "4g", 0.3765, 0.8765, 0]], "relaxed_in": "r²SCAN", "starting_structure": "a calculated one from the Alexandria database"}, "values": {"mean_charges_e": {"Zr": 1.69, "Ti": 1.41, "Ru": -0.82, "B": -0.35}, "charges_of_unlike_sites_e": {"Ru1": -0.54, "Ru2": -0.89}, "mean_basin_volumes_Å3": {"Zr": 12.3, "Ti": 9.2, "Ru": 17.1, "B": 7.8}}, "ground_state": {"method": "r²SCAN", "program": "our DFT code", "energy_above_hull_meV_per_atom": 0, "magnetic_order": "none"}, "run_times": {"this_property": ["Our DFT code, r²SCAN single point with Bader charges (20 atoms, 324 k-points): 22 s on 16 vCPUs (AMD EPYC)."]}}